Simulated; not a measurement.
{"formula": "La2Ru2Zn3", "space_group": "C2/m", "property": "phonon-limited electrical resistivity", "method": {"name": "Harmonic phonons and their coupling to the electrons by linear response in r²SCAN, without spin–orbit coupling, and then the Boltzmann equation, whose result our own script scales to the converged plasma energy", "program": "dft", "known_error": "In our tests it gave 0.35 to 1.6 times the measured resistivities of 37 compounds, and typically 0.85 times."}, "notes": ["The mesh of phonons stands for a supercell 12 Å wide. The electrons' smearing of 0.4 eV, with which the phonons were calculated, can hide a weak charge-density wave. For the sums over the Fermi surface, the phonons and their coupling were interpolated onto a much denser mesh.", "The resistivity that is given without an axis is the inverse of the conductivity's mean over directions, the mean free path is a mean too, and the plasma energy a root mean square.", "In our tests on 20 superconductors, λ in r²SCAN was typically 1.5 times the value inferred from experiment."], "caution": "Some of these results are doubtful; see the notes after them.", "structure": {"cell": {"a": 9.889, "b": 4.046, "c": 7.662, "beta": 113.38}, "sites": [["La", "4i", 0.3649, 0, 0.2387], ["Ru", "4i", 0.3806, 0, 0.8], ["Zn", "2a", 0, 0, 0], ["Zn", "4i", 0.1558, 0, 0.4478]], "relaxed_in": "r²SCAN", "starting_structure": "a calculated one from the Open Quantum Materials Database"}, "values": {"resistivity_300K_microohm_cm": 87, "principal_resistivity_300K_microohm_cm": [48, 120, 190], "directions_of_principal_resistivity": ["along b", "at 52° to a", "at 29° to c"], "resistivity_rise_300K_percent_per_K": 0.34, "resistivity_77K_microohm_cm": 19, "resistivity_of_8nm_wire_along_best_of_three_axes_300K_microohm_cm": 57, "current_weighted_mean_free_path_300K_nm": 2.9, "drude_lifetime_300K_fs": 7.1, "electronic_thermal_conductivity_by_wiedemann_franz_300K_W_per_m_K": 8.4, "plasma_energy_eV": 2.8, "principal_plasma_energy_eV": [2.0, 2.6, 3.6], "directions_of_principal_plasma_energy": ["at 25° to c", "at 48° to a", "along b"], "root_mean_square_fermi_speed_1e6_m_per_s": 0.33, "states_of_both_spins_at_fermi_level_per_eV_per_atom": 0.57, "electron_phonon_coupling_lambda": 0.71, "transport_electron_phonon_coupling": 0.65, "phonon_energy_below_which_half_of_the_transport_coupling_lies_meV": 9.1, "phonon_energy_below_which_half_of_the_resistivity_at_77K_lies_meV": 8.6}, "ground_state": {"method": "r²SCAN", "program": "dft", "energy_above_hull_meV_per_atom": 39, "magnetic_order": "none"}, "notes_on_the_results": {"notes": ["In μΩ cm, the resistivity is 1207 times the transport coupling, λ_tr, over the square of the plasma energy in eV, times 0.98 for how fully 300 K excites the phonons, and times 0.90 for the rest: the current favours the states that scatter least, and the bands change within kT of the Fermi level. The rise with temperature and the value at 77 K are by Ziman's formula, which at 77 K lay 10 to 80% above the full Boltzmann equation in our tests.", "The mean free path is so short that a real crystal's resistivity would begin to saturate, below the value given. The wire is a square one along b, the best of three directions at right angles, whose walls scatter every electron diffusely. Wires in other directions may differ: in our two tests on cubic metals, they gave up to 7% more in NiAl, and about twice as much in ReO₃.", "The mean free path isn't scaled to the converged plasma energy, and its convergence with the mesh for the Fermi surface wasn't checked. With an eighth of the points on the mesh for the Fermi surface, the resistivity comes out within 1%, and the wire's differs by 1%. The full mesh's density of states is within 3% of the converged one. The phonons' own mesh wasn't refined. At q = (0, 0, 0.5), q = (0.5, 0.5, 0), q = (0.5, 0.5, 0.5), q = (0.5, 0.5, −0.5) and q = (1, 0, 0) in the reciprocal axes of the cell that is given, where a distortion would double the primitive cell, the phonons are merely interpolated, so an instability there could be missed."]}, "run_times": {"this_property": ["r²SCAN single point (7 atoms, 72 k-points): 4 s on 4 vCPUs (AMD EPYC).", "r²SCAN single point (7 atoms, 735 k-points): 12 s on 16 vCPUs (Intel Xeon).", "r²SCAN relaxation (7 atoms, 288 k-points, 5 steps): 8 s on 16 vCPUs (AMD EPYC).", "r²SCAN DFPT electron–phonon coupling with its ground state, Boltzmann resistivity and Eliashberg equations (7 atoms, 324 k-points, 12-point q-mesh, 6,144-point fine k- and q-mesh): 21 min on 60 vCPUs (AMD EPYC).", "Together these used 21 vCPU-hours."]}}